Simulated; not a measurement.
{"formula": "Rh3PdGe2", "space_group": "Pmc2_1", "property": "optical response and colour of a metal", "method": {"name": "r²SCAN", "program": "dft", "known_error": "In our tests on 21 metals, its reflectance near 633 nm missed the measured one by 4 percentage points in the median, but by 19 to 28 in copper, TiN and AuAl₂, and in an earlier test by 38 in VN."}, "notes": ["The spectrum is that of independent particles, without local fields or spin–orbit coupling. The free electrons' damping isn't calculated, but taken as 0.1 eV. The transitions between bands are smeared by 0.1 eV, and their lifetimes, which would smooth peaks and dips, are left out.", "A reflectance is a flat surface's at normal incidence, and the colour is that of its mirror reflection in daylight. They and ε are means over polarisations. The film is free-standing and has that mean ε, and the sunlight is AM1.5G. The sphere is far smaller than the wavelength, and a value for a range is a mean over photon energy.", "The lowest plasmon is taken as the first energy at which ε₁ rises through zero with an ε₂ under 2, or under 5 if that zero is sharp. The strongest peak of energy loss can lie far higher. Over 8 eV ε₁ often grazes zero, so the plasmon can be many eV wide, and another zero could have counted. Its energy hasn't been tested against measurement."], "values": {"unscreened_plasma_energy_of_free_electrons_eV": 2.99, "least_unscreened_plasma_energy_over_polarisations_eV": 2.38, "polarisation_of_plasmon_and_onset": "along b", "lowest_plasmon_eV": 22.13, "interband_onset_eV": null, "reflectance_percent": {"450 nm": 50, "550 nm": 54, "633 nm": 57, "650 nm": 57}, "permittivity_at_633_nm": {"ε1": -2.1, "ε2": 21}, "interband_ε2": {"0.5 eV": 70, "0.75 eV": 54, "1 eV": 47, "1.25 eV": 39, "1.5 eV": 28, "2 eV": 20, "3 eV": 13, "5 eV": 8.0}, "plasmonic_quality_−ε1/ε2_at_633_nm": 0.1, "colour_CIELAB": {"L*": 79, "a*": 0, "b*": 4, "C*": 4}, "sunlight_absorbed_by_an_opaque_piece_percent": 41, "daylight_through_a_10_nm_film_percent": 24, "width_of_hyperbolic_range_eV": 0.0, "absorption_of_a_small_sphere_in_water_um2_per_um3": {"400 to 700 nm": 16, "700 to 1350 nm": 4.4}, "mean_interband_ε2_from_800_to_2500_nm": 46}, "structure": {"cell": {"a": 4.025, "b": 7.504, "c": 5.645}, "sites": [["Rh", "2a", 0, 0.0519, 0], ["Rh", "2a", 0, 0.322, 0.3681], ["Rh", "2b", 0.5, 0.1807, 0.6889], ["Pd", "2b", 0.5, 0.4468, 0.0609], ["Ge", "2a", 0, 0.3514, 0.8007], ["Ge", "2b", 0.5, 0.1389, 0.2596]], "relaxed_in": "r²SCAN", "starting_structure": "a calculated one from the Alexandria database"}, "ground_state": {"method": "r²SCAN", "program": "dft", "energy_above_hull_meV_per_atom": 8, "magnetic_order": "none"}, "notes_on_the_results": {"notes": ["The free electrons' plasma energy is 2.99 eV (2.5 along a, 3.8 along b and 2.4 along c). The plasmon is given for light polarised along b, where the crystal conducts best. That polarisation's ε₁ first rises through zero at 3.30 eV, but with an ε₂ of 10 that is too damped to count as a plasmon. The lowest zero that is sharp, or has little loss, is the plasmon at 22.13 eV.", "For light polarised along b, the ε₂ of the transitions between bands is already over 1 at 0.3 eV, the lowest energy that is looked at, so no onset is given. A clear window, in which it stays under 1 just above the plasmon, is looked for only where the plasmon lies under 5 eV.", "At 633 nm, by axis, ε is 1.7 + 22i along a, −5.3 + 21i along b and −2.8 + 20i along c. Depending on the polarisation, it reflects 54% along a, 60% along b and 56% along c, a contrast of 6 points.", "The absorption of a small sphere of it in water has no strong, clear peak between 0.5 and 5 eV, but rises to 52 μm² per μm³ by 5 eV. The sphere's plasmon needs ε₁ near −3.5 and a small ε₂.", "From 3.67 eV to 4.83 eV, ε₁ is negative for one polarisation and positive for another, and that is the widest of several such stretches. But to count as hyperbolic it has to be larger in size than ε₂ in both, and no such range is 0.05 eV wide. Within that stretch it comes nearest at 4.01 eV, where ε is −0.60 + 10i along a, 0.51 + 8.9i along b and −0.02 + 8.6i along c."]}, "run_times": {"this_property": ["r²SCAN single point with independent-particle optics (12 atoms, 360 k-points, 180-point k-mesh for the optics, 192 bands, k·p interpolation between the k-points): 2.8 min on 4 vCPUs (Intel Xeon)."]}}